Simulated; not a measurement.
{"material": "Tl(0001) on Sc-ended ScB₂(11−21) (aluminium diboride structure)", "family": "metal films on borides", "design": {"metal": "Tl(0001)", "substrate": "ScB2(11-21):Sc"}, "interface": "Tl(0001) on Sc-ended ScB₂(11−21) (aluminium diboride structure)", "metal_structure": "hcp", "model": "A clean film on a clean face, at 0 K. It is strained to a common cell with at least six of its atoms to a layer, and never to a smaller one or a multiple of that, even where the two lattices match, so it usually meets the face at many different sites. The work of adhesion is the work to part them, or twice the metal's surface energy if that is less. The contact angle follows from it by the Young–Dupré equation.", "method": "r²SCAN+rVV10 with PAW at 450 eV, in the DFT code. The learned potential PET-MAD searched for the face's reconstruction and the film's placing, and DFT relaxed the lowest that it found, with the ceramic's lower half held and the film's outer layers rigid. There is no dipole correction. Each material's crystal and surface energy, and an insulator's band edges, were calculated once beforehand, and aren't among this design's timed runs.", "check_against_measurements": {"summary": "The work of adhesion was compared with published wetting, mostly read at second hand (Samsonov 1973, Passerone 2006 and 2007, and others). Nearly all is of liquid drops, whose works were divided by 0.78, the median ratio of the liquids' measured tensions to the calculated surface energies. On 18 pairs, changes were 1.21 J/m² off, against 1.36 for predicting none. All 18 were calculated to wet fully, though 13 were measured at over 90°, perhaps on oxidised faces. Each value is then twice the metal's surface energy, whatever the substrate. With one disputed pair, Cu on TiB₂, the method is no better than predicting no change. The height is unchecked. Those pairs are all on TiB₂, ZrB₂ and HfB₂, so the other borides are unchecked, as are films of Sb, Bi and compounds.", "properties": {"work of adhesion": {"bar": "missed, with an error in a change of 1.21 J/m² where at most 0.45 was allowed, and 55% of signs right where 80% were needed", "least_change_taken_as_resolved": "1.3 J/m²"}}}, "warnings": ["This face's ending names its highest atoms, or an ionic crystal's highest cation, which needn't make up its whole outer plane."], "caution": "Some of these results are doubtful; see the notes after them.", "work_of_adhesion_J_per_m2": 0.94, "work_to_part_J_per_m2": 1.26, "work_to_part_before_sides_relax_J_per_m2": 1.52, "work_to_part_by_PET_MAD_J_per_m2": 1.05, "given_back_as_sides_relax_J_per_m2": {"film": 0.24, "ceramic": 0.02}, "contact_angle_degrees": 0, "metal_surface_energy_J_per_m2": 0.47, "ceramic_surface_energy_mean_of_both_faces_J_per_m2": 3.21, "first_layer_above_highest_ceramic_atom_angstrom": 1.99, "first_layer_to_nearest_ceramic_atom": {"Tl–B": {"least_angstrom": 2.79, "mean_angstrom": 3.18, "film_atoms": 8, "film_atoms_near_the_least": 5, "near_means_within_angstrom": 0.35}, "Tl–Sc": {"least_angstrom": 2.98, "mean_angstrom": 3.05, "film_atoms": 8, "film_atoms_near_the_least": 8, "near_means_within_angstrom": 0.35}}, "in_the_top_angstrom_of_a_cell_of_the_bare_face": "1 Sc and 2 B", "area_angstrom2": 83.8, "film_principal_strains": [0.0241, -0.03], "angle_as_laid_between_film_shortest_in_plane_bond_and_face_shortest_repeat_degrees": 9.4, "k_mesh": [3, 3, 1], "crystals": ["ScB₂ is indexed in P6/mmm, with a = 3.139 Å, c = 3.518 Å, as DFT relaxed it. It started from the Crystallography Open Database's entry 1510831, which PET-MAD relaxed first."], "structure_relaxed_by_PET_MAD": {"cell_angstrom": [[-1.556, 8.885, 0.0], [-9.43, 0.0, 0.0], [0.0, 0.0, 29.322]], "elements": ["B", "B", "B", "B", "B", "B", "B", "B", "Sc", "Sc", "Sc", "Sc", "B", "B", "B", "B", "B", "B", "B", "B", "Sc", "Sc", "Sc", "Sc", "B", "B", "B", "B", "B", "B", "B", "B", "Sc", "Sc", "Sc", "Sc", "B", "B", "B", "B", "B", "B", "B", "B", "Sc", "Sc", "Sc", "Sc", "B", "B", "B", "B", "B", "B", "B", "B", "Sc", "Sc", "Sc", "Sc", "B", "B", "B", "B", "B", "B", "B", "B", "Sc", "Sc", "Sc", "Sc", "Tl", "Tl", "Tl", "Tl", "Tl", "Tl", "Tl", "Tl", "Tl", "Tl", "Tl", "Tl", "Tl", "Tl", "Tl", "Tl", "Tl", "Tl", "Tl", "Tl", "Tl", "Tl", "Tl", "Tl", "Tl", "Tl", "Tl", "Tl", "Tl", "Tl", "Tl", "Tl"], "positions_angstrom": [[-4.25, 4.597, 5.5], [-1.115, 0.154, 5.5], [-8.965, 4.597, 5.5], [-5.83, 0.154, 5.5], [-6.5, 7.785, 5.5], [-3.365, 3.343, 5.5], [-1.785, 7.785, 5.5], [-8.08, 3.343, 5.5], [-6.717, 5.244, 5.827], [-3.581, 0.801, 5.827], [-2.002, 5.244, 5.827], [-8.296, 0.801, 5.827], [-5.496, 7.199, 6.68], [-2.361, 2.756, 6.68], [-10.211, 7.199, 6.68], [-7.076, 2.756, 6.68], [-4.466, 5.739, 6.68], [-1.33, 1.297, 6.68], [-9.18, 5.739, 6.68], [-6.045, 1.297, 6.68], [-3.173, 7.745, 7.423], [-9.467, 3.302, 7.423], [-7.888, 7.745, 7.423], [-4.752, 3.302, 7.423], [-3.388, 5.36, 8.109], [-0.253, 0.918, 8.109], [-8.103, 5.36, 8.109], [-4.968, 0.918, 8.109], [-5.492, 8.341, 8.108], [-2.356, 3.898, 8.108], [-10.207, 8.341, 8.108], [-7.071, 3.898, 8.108], [-5.76, 5.918, 8.812], [-2.624, 1.475, 8.812], [-1.045, 5.918, 8.812], [-7.34, 1.475, 8.812], [-4.454, 7.943, 9.547], [-1.319, 3.499, 9.547], [-9.165, 7.944, 9.551], [-6.031, 3.499, 9.55], [-3.415, 6.474, 9.548], [-9.707, 2.032, 9.549], [-8.129, 6.473, 9.549], [-4.995, 2.03, 9.554], [-2.083, 8.516, 10.22], [-8.378, 4.071, 10.225], [-6.799, 8.517, 10.23], [-3.665, 4.071, 10.232], [-7.091, 6.085, 11.006], [-3.959, 1.642, 11.015], [-2.381, 6.087, 11.006], [-8.673, 1.647, 11.008], [-6.045, 4.605, 11.008], [-2.92, 0.168, 11.009], [-1.341, 4.612, 11.008], [-7.624, 0.165, 11.015], [-4.73, 6.648, 11.732], [-1.596, 2.21, 11.731], [-9.448, 6.649, 11.736], [-6.312, 2.202, 11.747], [-3.366, 8.644, 12.274], [-9.666, 4.202, 12.284], [-8.077, 8.635, 12.316], [-4.944, 4.199, 12.303], [-2.39, 7.273, 12.284], [-8.693, 2.829, 12.303], [-7.109, 7.261, 12.29], [-3.968, 2.823, 12.3], [-7.359, 4.786, 13.122], [-4.199, 0.341, 13.154], [-2.626, 4.829, 13.149], [-8.948, 0.364, 13.12], [-9.487, 5.986, 14.971], [-12.328, 7.919, 15.107], [-5.681, 6.541, 14.87], [-10.384, 11.699, 15.175], [-13.389, 10.907, 14.918], [-8.272, 8.913, 15.148], [-13.81, 13.76, 16.215], [-6.999, 12.006, 14.939], [-6.824, 5.526, 17.708], [-9.587, 7.787, 18.133], [-13.01, 6.892, 18.448], [-8.847, 11.036, 18.234], [-12.212, 10.15, 18.108], [-5.93, 8.996, 17.33], [-11.511, 13.376, 18.365], [-15.153, 12.117, 18.434], [-8.65, 6.073, 21.064], [-11.396, 8.294, 21.064], [-5.308, 7.183, 21.064], [-10.801, 11.626, 21.064], [-14.143, 10.515, 21.064], [-8.055, 9.404, 21.064], [-13.548, 13.847, 21.064], [-7.459, 12.736, 21.064], [-6.62, 5.702, 23.822], [-9.367, 7.924, 23.822], [-12.708, 6.813, 23.822], [-8.772, 11.256, 23.822], [-12.113, 10.145, 23.822], [-6.025, 9.034, 23.822], [-11.518, 13.477, 23.822], [-14.86, 12.366, 23.822]]}, "structure_relaxed_by_DFT": {"cell_angstrom": [[-1.556, 8.885, 0.0], [-9.43, 0.0, 0.0], [0.0, 0.0, 29.322]], "elements": ["B", "B", "B", "B", "B", "B", "B", "B", "Sc", "Sc", "Sc", "Sc", "B", "B", "B", "B", "B", "B", "B", "B", "Sc", "Sc", "Sc", "Sc", "B", "B", "B", "B", "B", "B", "B", "B", "Sc", "Sc", "Sc", "Sc", "B", "B", "B", "B", "B", "B", "B", "B", "Sc", "Sc", "Sc", "Sc", "B", "B", "B", "B", "B", "B", "B", "B", "Sc", "Sc", "Sc", "Sc", "B", "B", "B", "B", "B", "B", "B", "B", "Sc", "Sc", "Sc", "Sc", "Tl", "Tl", "Tl", "Tl", "Tl", "Tl", "Tl", "Tl", "Tl", "Tl", "Tl", "Tl", "Tl", "Tl", "Tl", "Tl", "Tl", "Tl", "Tl", "Tl", "Tl", "Tl", "Tl", "Tl", "Tl", "Tl", "Tl", "Tl", "Tl", "Tl", "Tl", "Tl"], "positions_angstrom": [[-4.25, 4.597, 5.5], [-1.115, 0.154, 5.5], [-8.965, 4.597, 5.5], [-5.83, 0.154, 5.5], [-6.5, 7.785, 5.5], [-3.365, 3.343, 5.5], [-1.785, 7.785, 5.5], [-8.08, 3.343, 5.5], [-6.717, 5.244, 5.827], [-3.581, 0.801, 5.827], [-2.002, 5.244, 5.827], [-8.296, 0.801, 5.827], [-5.496, 7.199, 6.68], [-2.361, 2.756, 6.68], [-10.211, 7.199, 6.68], [-7.076, 2.756, 6.68], [-4.466, 5.739, 6.68], [-1.33, 1.297, 6.68], [-9.18, 5.739, 6.68], [-6.045, 1.297, 6.68], [-3.173, 7.745, 7.423], [-9.467, 3.302, 7.423], [-7.888, 7.745, 7.423], [-4.752, 3.302, 7.423], [-3.388, 5.36, 8.109], [-0.253, 0.918, 8.109], [-8.103, 5.36, 8.109], [-4.968, 0.918, 8.109], [-5.492, 8.341, 8.108], [-2.356, 3.898, 8.108], [-10.207, 8.341, 8.108], [-7.071, 3.898, 8.108], [-5.76, 5.918, 8.812], [-2.624, 1.475, 8.812], [-1.045, 5.918, 8.812], [-7.34, 1.475, 8.812], [-4.459, 7.942, 9.533], [-1.321, 3.501, 9.53], [-9.17, 7.944, 9.54], [-6.034, 3.499, 9.537], [-3.418, 6.469, 9.534], [-9.708, 2.026, 9.532], [-8.128, 6.468, 9.537], [-4.998, 2.025, 9.54], [-2.077, 8.517, 10.233], [-8.372, 4.073, 10.23], [-6.797, 8.516, 10.24], [-3.658, 4.074, 10.238], [-7.074, 6.088, 10.992], [-3.941, 1.644, 10.993], [-2.367, 6.091, 10.984], [-8.661, 1.65, 10.99], [-6.036, 4.614, 10.994], [-2.911, 0.176, 10.981], [-1.33, 4.625, 10.984], [-7.618, 0.176, 11.005], [-4.718, 6.652, 11.734], [-1.581, 2.218, 11.713], [-9.433, 6.656, 11.736], [-6.3, 2.205, 11.752], [-3.356, 8.657, 12.252], [-9.647, 4.224, 12.253], [-8.06, 8.652, 12.305], [-4.927, 4.205, 12.291], [-2.381, 7.271, 12.272], [-8.679, 2.836, 12.282], [-7.084, 7.261, 12.283], [-3.948, 2.823, 12.276], [-7.345, 4.791, 13.112], [-4.164, 0.352, 13.142], [-2.576, 4.842, 13.138], [-8.937, 0.403, 13.12], [-9.421, 6.069, 15.001], [-12.298, 7.851, 15.035], [-5.664, 6.511, 14.878], [-10.338, 11.744, 15.148], [-13.268, 10.874, 14.823], [-8.227, 8.998, 15.068], [-13.707, 13.704, 16.173], [-6.925, 12.08, 14.968], [-6.66, 5.645, 17.891], [-9.646, 7.825, 17.913], [-13.017, 6.953, 18.26], [-8.757, 11.007, 18.052], [-12.194, 10.23, 17.984], [-5.772, 9.129, 16.934], [-11.314, 13.396, 18.132], [-15.154, 12.114, 18.282], [-8.694, 6.024, 20.775], [-11.441, 8.246, 20.775], [-5.353, 7.135, 20.775], [-10.846, 11.578, 20.775], [-14.187, 10.467, 20.775], [-8.099, 9.356, 20.775], [-13.592, 13.799, 20.775], [-7.504, 12.688, 20.775], [-6.665, 5.654, 23.534], [-9.411, 7.876, 23.534], [-12.753, 6.765, 23.534], [-8.816, 11.207, 23.534], [-12.158, 10.097, 23.534], [-6.07, 8.986, 23.534], [-11.563, 13.429, 23.534], [-14.904, 12.318, 23.534]]}, "work_of_adhesion_is_capped": "The calculated work to part is larger than the metal's own work of cohesion, so the work of adhesion is the latter. The work to part is the interface's, and a margin of under about 0.1 J/m² doesn't settle which would break first.", "notes_on_the_results": {"warnings": ["The first layer's atoms have moved sideways against one another by 0.7 Å in rms, so that layer has turned or rearranged under the rest of the film, and the results are for that structure. In PET-MAD this placing takes 1.05 J/m² to part, against a median of 1.04 for all 16."]}, "run_times": ["search of a film's placings with PET-MAD (104 atoms): 69 s on 16 vCPUs (AMD EPYC).", "r²SCAN+rVV10 relaxation of a slab, 5 runs (32 to 104 atoms): 88 to 737 s each on 16 vCPUs (Intel Xeon)."]}